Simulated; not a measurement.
{"formula": "NaLuGeO4", "space_group": "Pnma", "property": "spin–orbit splittings at the band edges", "method": {"name": "r²SCAN with spin–orbit coupling", "program": "dft", "known_error": "In our tests on 11 semiconductors with no atom heavier than tellurium, r²SCAN's split-off energies were typically 5% under the measured ones (in Carrier and Wei, arXiv:cond-mat/0403409), while its gaps are usually too narrow, and its spin splittings have had only one test against measurement (Sakano et al., arXiv:1205.3005)."}, "notes": ["The bands, and so the gap, were made self-consistent with spin–orbit coupling, with no atom moved.", "The crystal has an inversion, which with time reversal keeps every level twofold, so no band's spins are split.", "r²SCAN puts lutetium's filled 4f level too high, so it may form the valence top here or mix into it, where a real crystal's doesn't.", "The remaining notes are on the crystal's structure and ground state.", "The gap in r²SCAN is typically 20 to 30% too narrow, by our tests."], "values": {"r²SCAN_gap_without_the_coupling_eV": 4.25, "r²SCAN_gap_with_the_coupling_eV": 4.13, "valence_top_at": "Γ", "conduction_bottom_at": "Γ", "valence_spin_splitting_meV": 0, "valence_spin_splitting_coefficient_α_eV_Å": 0, "conduction_spin_splitting_meV": 0, "conduction_spin_splitting_coefficient_α_eV_Å": 0}, "structure": {"cell": {"a": 11.248, "b": 6.337, "c": 5.233}, "sites": [["Na", "4a", 0, 0, 0], ["Lu", "4c", 0.2233, 0.25, 0.4957], ["Ge", "4c", 0.4023, 0.25, 0.0531], ["O", "4c", 0.047, 0.25, 0.3278], ["O", "4c", 0.3891, 0.25, 0.7245], ["O", "8d", 0.1753, 0.5401, 0.7092]], "relaxed_in": "r²SCAN", "starting_structure": "a calculated one from the Materials Project"}, "ground_state": {"method": "r²SCAN", "program": "dft", "energy_above_hull_meV_per_atom": 0, "magnetic_order": "none"}, "notes_on_the_results": {"notes": ["Without the coupling, neither edge is a threefold level that lies clear of the other bands, so no split-off energy is given."]}, "run_times": {"this_property": ["r²SCAN+SOC single point with band energies (28 atoms, 24 k-points, with a search for the band edges over many further k-points): 25 s on 16 vCPUs (AMD EPYC)."]}}